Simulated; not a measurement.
{"series": "Hf(CH2)(CH3)Cp2* (Cp is cyclopentadienyl, C5H5), on the clean faces of conductors", "what_changes": "the face", "about": "These values are gathered from the members' own records, and the series may have further members that aren't given here. A pair of members is compared in the methods that have both. The methods disagree on it if two put it in opposite orders, each by more than any stated margin, and it's otherwise too close to tell if one is within that margin. Signs are counted likewise. A percentage is null where the mean size is within the margin. Agreement between methods doesn't show that they're right.", "quantities": [{"quantity": "the energy of Hf(solid) + 12 CH4(g) → Hf(CH2)(CH3)Cp2* + 16.5 H2(g), in eV", "methods_and_checks": ["Plane-wave PAW DFT. rev-vdW-DF2 made the structures and vibrations, from starts that learned potentials proposed, and r²SCAN+rVV10, optB88-vdW and RPBE are single points on those structures. optB88-vdW is close kin to rev-vdW-DF2, so their agreement shows little, and RPBE has no dispersion, so it binds large fragments too weakly. A star marks what is adsorbed. Each fragment is alone in its cell on a clean face, where a film that grows is crowded and rough. Energies are electronic, with no zero-point energy unless they say so. Against 9 binding energies of H, O and small molecules on Ru, Rh and Ir, derived from measurements, the mean absolute error was 0.33 eV (29% of the mean size) in rev-vdW-DF2, 0.49 (43%) in r²SCAN+rVV10, 0.33 (29%) in optB88-vdW and 0.29 (25%) in RPBE. In rev-vdW-DF2, all of them were too strong. RPBE's error is mostly that of NH₃ and two alkanes, which it binds too weakly or not at all. In rev-vdW-DF2, 7 differences between them of over 0.2 eV (0.61 on average) were 25% off, and 100% had the right sign. So rev-vdW-DF2 missed our pass mark (0.2 eV and 25%, with differences under 50% off and 85% right in sign). Trends between faces are barely tested. No measured case had a halogen, a precursor or a large ligand, or was on Mo or a compound. In all 26 whole reactions that were checked against tabulated enthalpies (of metal halides, carbonyls and RuO₄), all four methods put the way from the gaseous precursor to the film too far uphill, by a mean 1.6 to 1.9 eV a molecule (47% to 57% of the mean size). Their spread doesn't show this error, and how it's shared among the steps is unknown."], "members": [{"member": "HfN(100)", "r²SCAN+rVV10": 10.73, "optB88-vdW": 9.43, "RPBE": 12.85}, {"member": "HfSi(210)", "rev-vdW-DF2": 9.5, "r²SCAN+rVV10": 10.67, "optB88-vdW": 9.35, "RPBE": 13.24}]}]}